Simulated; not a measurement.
{"material": "amorphous Si₄₀Ge₂₈Se₁₉Te₁₃", "family": "selector and phase-change alloys", "design": {"base": "Si", "second": "Se", "second_percent": 19, "third": "Te", "third_percent": 13, "fourth": "Ge", "fourth_percent": 28}, "nominal_atomic_percent": {"Ge": 28.0, "Se": 19.0, "Si": 40.0, "Te": 13.0}, "method": "One cell of this glass, which learned potentials quenched from the melt and DFT then relaxed. One cell's values scatter about the glass's. The melts were cooled under a load, which was chosen to bring six trial glasses near their measured densities. So fast a quench leaves more disorder than a real glass has, and the composition may really crystallise or unmix. The cells were relaxed in r²SCAN+rVV10 at one k-point, without spin, first by VASP and then more tightly by our DFT code, which moved this cell's atoms by up to 0.16 Å. The density, the neighbours, the spectrum and HSE06's levels are our DFT code's, of the cells as it left them. The moduli, the formation energy and any dielectric constant are VASP's, of the cells as VASP had left them. A cell counts as relaxed if no force is over 0.15 eV/Å. A learned potential proposes how the ions follow a strain or a field, and directions in which it slides are pinned. That can leave one cell's modulus a fifth too high. The moduli are Voigt's averages, an upper bound. Neighbours are counted within 0.4 Å of the sum of their covalent radii but not across four-membered rings, and their means are over the atoms. The mean bond length averages each kind of bond's median. The formation energy is from the elements' crystals and molecules, whose runs had their own cutoff and k-meshes, with no correction. The electrons' responses are plain r²SCAN's. The spectrum is our DFT code's, of independent electrons on a 2×2×2 mesh, with the empty bands raised by HSE06's shift. Tauc's line is fitted where α is 100,000 to 400,000 per cm. The index is at 1550 nm, from that spectrum alone. The index leaves out the defects' absorption, below the Tauc gap or under 0.25 eV in r²SCAN. From that cut up to the foot of the range of Tauc's fit, or to 0.2 eV above the cut if that is higher, ε₂ is capped by a curve of Tauc's form, (1 − cut/E)², which is scaled to meet the spectrum there, so that ε₂ falls to zero with no step. That shape is a choice. The cut, and the share of ε₂ that the cap keeps, are the whole glass's. A nearly gapless cell's index can be a fifth from the others'. In plain r²SCAN this cell's gap is 0.26 eV at Γ, but 0.11 eV on the spectrum's mesh, so a gap at Γ overstates its band gap.", "check_against_measurements": {"summary": "Against measurements on chalcogenide films and glasses, this method's mean error, and its root-mean-square error in a change, were: density 3% low and 4% (32 cases, and 1 with no value); Young's modulus 14% low and 20% (32 cases); index 7% high and 11% (18 cases); dielectric constant κ 4% high and 24% (8 cases, and 2 with no value); Tauc gap 22% low and 29% (27 cases). Over amorphous materials of all sorts, they were 1% high and 2% for 50 bond lengths, and 1% high and 13% for 53 coordination numbers. Between like materials the Tauc gap did no better than predicting no change. There were too few cases to judge dielectric constant κ. No formation energy or thermal conductivity was compared. The check didn't have the cap on the spectrum, or our DFT code's relaxation, spectra and levels, so the errors with those are untested.", "properties": {"density": {"bar": "met", "least_change_taken_as_resolved": "10%"}, "Young's modulus": {"bar": "missed, with an error in a change of 20%, against a bar of 13% and 44% for predicting no change", "least_change_taken_as_resolved": "22%"}, "refractive index": {"bar": "missed, with an error in a change of 11%, against a bar of 3.5% and 22% for predicting no change", "least_change_taken_as_resolved": "13%"}, "mean bond length": {"bar": "missed, with an error in a change of 2.7% among films, against a bar of 2% and 22% for predicting no change", "least_change_taken_as_resolved": "4%"}, "mean coordination number": {"bar": "missed, with an error in a change of 13% (15% among films), against a bar of 10% and 69% for predicting no change", "least_change_taken_as_resolved": "17%"}}, "failed": {"Tauc gap, between like materials": "an error in a change of 29%, against a bar of 9% and 24% for predicting no change"}}, "atoms_in_the_cell": {"Ge": 28, "Se": 19, "Si": 40, "Te": 13}, "density_g_per_cm3": 4.158, "youngs_modulus_gpa": null, "mean_coordination": 3.34, "mean_bond_length_angstrom": 2.441, "formation_energy_ev_per_atom": 0.033, "refractive_index": 3.605, "tauc_gap_ev": 0.89, "bulk_modulus_gpa": null, "shear_modulus_gpa": null, "hse06_gap_between_levels_at_gamma_ev": 0.458, "failures": ["It gave no response to a field. As VASP had left it, its gap in r²SCAN is under 0.25 eV, which is too narrow for a finite field."], "structure_from_the_learned_potential": {"cubic_cell_side_angstrom": 13.645, "positions_angstrom": {"Ge": [[9.615, 1.254, 8.162], [9.06, 2.751, 4.099], [11.56, 11.322, 13.03], [0.682, 9.846, 9.538], [12.51, 1.226, 5.297], [9.867, 12.12, 11.233], [7.525, 1.237, 12.147], [7.678, 11.082, 10.599], [7.788, 8.851, 11.612], [10.678, 9.218, 7.016], [1.978, 8.7, 4.89], [6.334, 12.606, 12.024], [12.372, 10.849, 6.068], [0.64, 2.141, 1.936], [11.99, 4.137, 11.21], [3.827, 1.992, 10.537], [8.446, 13.299, 2.428], [4.056, 2.764, 8.142], [5.606, 11.247, 0.382], [8.738, 1.494, 0.714], [5.875, 3.112, 11.494], [2.773, 10.106, 11.185], [3.216, 11.608, 0.723], [1.827, 13.396, 13.451], [13.085, 7.14, 2.693], [0.279, 10.337, 4.295], [9.558, 0.856, 10.663], [3.16, 6.011, 2.06]], "Se": [[0.186, 7.84, 8.197], [4.208, 2.423, 0.996], [8.508, 5.87, 6.074], [0.97, 4.331, 8.511], [7.157, 8.189, 8.353], [8.69, 9.745, 0.237], [10.584, 12.213, 2.911], [3.697, 6.735, 7.408], [5.061, 13.107, 3.621], [5.946, 1.121, 7.745], [12.883, 9.498, 2.253], [1.656, 6.111, 11.747], [8.046, 0.582, 4.68], [6.818, 6.863, 2.902], [7.894, 3.276, 2.098], [5.48, 11.509, 7.134], [0.141, 12.316, 11.911], [4.308, 8.378, 10.378], [2.629, 10.455, 8.096]], "Si": [[3.363, 11.655, 3.077], [5.515, 9.847, 5.575], [12.23, 3.281, 1.834], [5.67, 7.72, 12.067], [11.35, 12.827, 5.167], [11.823, 13.162, 1.043], [13.027, 5.385, 1.04], [8.896, 10.877, 6.622], [11.667, 5.766, 12.876], [2.131, 8.424, 7.22], [4.785, 7.827, 2.358], [1.649, 5.264, 0.271], [1.293, 12.477, 3.737], [13.563, 0.813, 10.999], [1.957, 2.691, 3.829], [9.697, 8.073, 12.718], [9.41, 13.151, 6.426], [3.957, 9.522, 3.885], [5.598, 7.807, 6.69], [0.697, 4.238, 10.786], [13.557, 0.332, 8.666], [1.246, 0.804, 5.097], [1.553, 6.735, 3.666], [3.836, 3.775, 2.835], [12.418, 4.052, 7.766], [0.39, 13.419, 1.775], [7.25, 10.517, 8.222], [7.797, 3.739, 5.832], [11.511, 1.846, 11.718], [12.202, 4.733, 5.483], [4.973, 8.896, 0.293], [2.056, 2.959, 0.216], [1.69, 2.29, 11.649], [11.49, 3.004, 4.054], [11.971, 1.749, 7.592], [13.257, 11.641, 8.229], [7.626, 2.634, 7.872], [6.6, 11.763, 2.557], [11.124, 1.697, 0.428], [6.48, 6.314, 5.09]], "Te": [[6.891, 4.448, 9.471], [5.475, 5.328, 13.001], [10.717, 5.158, 9.178], [11.375, 6.962, 4.637], [9.296, 5.804, 0.034], [7.76, 10.08, 4.337], [10.809, 11.339, 8.877], [2.405, 9.126, 0.182], [12.102, 8.111, 12.022], [4.139, 13.025, 10.693], [2.234, 0.582, 7.473], [5.288, 3.994, 5.061], [1.165, 4.726, 5.221]]}}, "structure_relaxed_by_dft": {"cubic_cell_side_angstrom": 13.613, "positions_angstrom": {"Ge": [[9.632, 1.126, 8.229], [8.979, 2.643, 4.26], [11.585, 11.284, 13.105], [1.154, 10.105, 9.438], [12.467, 1.248, 5.254], [9.809, 12.009, 11.384], [7.429, 1.177, 12.189], [7.625, 11.048, 10.538], [7.603, 8.8, 11.539], [10.873, 9.213, 7.371], [2.117, 8.748, 4.777], [6.166, 12.594, 11.864], [12.443, 10.832, 6.17], [0.497, 2.153, 1.854], [11.826, 4.088, 11.174], [3.757, 2.049, 10.491], [8.241, 13.012, 2.518], [4.279, 3.073, 8.211], [5.525, 11.32, 0.287], [8.562, 1.343, 0.882], [5.785, 3.065, 11.581], [3.134, 9.945, 11.117], [3.125, 11.568, 0.677], [1.822, 13.406, 13.404], [13.035, 7.198, 2.714], [0.341, 10.351, 4.325], [9.469, 0.74, 10.735], [3.136, 5.99, 1.972]], "Se": [[0.421, 8.039, 8.319], [4.036, 2.377, 0.872], [8.669, 5.907, 5.789], [0.858, 4.474, 8.462], [7.071, 8.143, 8.326], [8.486, 9.64, 0.269], [10.54, 12.084, 2.986], [3.723, 6.639, 7.144], [4.956, 13.268, 3.43], [5.986, 1.208, 7.856], [12.835, 9.55, 2.285], [1.413, 6.111, 11.692], [7.952, 0.425, 4.781], [6.761, 6.923, 2.791], [7.684, 3.107, 2.282], [5.777, 11.578, 6.755], [0.115, 12.272, 11.875], [4.058, 7.81, 10.332], [3.045, 10.438, 7.897]], "Si": [[3.323, 11.742, 3.03], [5.78, 9.761, 5.371], [12.069, 3.318, 1.839], [5.544, 7.585, 12.001], [11.336, 12.775, 5.194], [11.717, 13.14, 1.153], [12.901, 5.422, 1.063], [9.05, 10.654, 6.701], [11.544, 5.745, 12.845], [2.292, 8.459, 7.108], [4.737, 7.868, 2.222], [1.544, 5.295, 0.252], [1.258, 12.537, 3.745], [13.456, 0.81, 10.996], [1.926, 2.803, 3.644], [9.498, 8.012, 12.672], [9.367, 12.999, 6.447], [4.126, 9.631, 3.733], [5.631, 7.757, 6.556], [0.551, 4.217, 10.708], [13.601, 0.465, 8.634], [1.256, 0.944, 5.033], [1.577, 6.775, 3.602], [3.897, 3.798, 2.738], [12.312, 4.06, 7.725], [0.344, 13.382, 1.736], [7.278, 10.455, 8.158], [7.911, 3.788, 6.046], [11.391, 1.789, 11.765], [12.211, 4.77, 5.443], [4.897, 8.963, 0.155], [1.92, 2.971, 0.143], [1.594, 2.296, 11.567], [11.387, 3.032, 4.06], [11.928, 1.75, 7.563], [13.39, 11.754, 8.267], [7.749, 2.632, 8.018], [6.309, 11.487, 2.585], [10.95, 1.663, 0.502], [6.533, 6.224, 4.982]], "Te": [[6.79, 4.446, 9.53], [5.464, 5.259, 13.102], [10.551, 5.118, 9.142], [11.691, 7.171, 4.936], [9.145, 5.696, 13.595], [8.215, 9.523, 4.609], [11.004, 11.423, 9.079], [2.287, 9.11, 0.071], [11.911, 8.095, 11.964], [3.988, 13.058, 10.502], [2.263, 0.828, 7.405], [5.543, 3.866, 5.129], [1.218, 4.778, 5.157]]}}, "structure_as_vasp_had_left_it": {"cubic_cell_side_angstrom": 13.617, "positions_angstrom": {"Ge": [[9.644, 1.125, 8.232], [9.003, 2.662, 4.253], [11.587, 11.279, 13.114], [1.094, 10.068, 9.448], [12.473, 1.237, 5.247], [9.812, 12.013, 11.394], [7.432, 1.185, 12.191], [7.624, 11.055, 10.552], [7.613, 8.796, 11.539], [10.846, 9.198, 7.352], [2.126, 8.762, 4.778], [6.168, 12.605, 11.871], [12.431, 10.818, 6.162], [0.507, 2.151, 1.843], [11.835, 4.092, 11.169], [3.756, 2.05, 10.483], [8.239, 13.035, 2.518], [4.3, 3.078, 8.201], [5.535, 11.328, 0.296], [8.569, 1.359, 0.878], [5.784, 3.069, 11.581], [3.08, 9.939, 11.137], [3.127, 11.569, 0.673], [1.823, 13.409, 13.401], [13.058, 7.203, 2.693], [0.339, 10.356, 4.323], [9.476, 0.741, 10.738], [3.155, 5.982, 1.973]], "Se": [[0.39, 8.012, 8.281], [4.041, 2.366, 0.864], [8.641, 5.929, 5.938], [0.862, 4.462, 8.449], [7.064, 8.164, 8.34], [8.511, 9.651, 0.28], [10.536, 12.091, 2.982], [3.715, 6.635, 7.166], [4.962, 13.269, 3.451], [5.998, 1.193, 7.872], [12.84, 9.559, 2.275], [1.438, 6.11, 11.671], [7.959, 0.448, 4.786], [6.791, 6.925, 2.817], [7.689, 3.123, 2.285], [5.748, 11.589, 6.779], [0.108, 12.275, 11.87], [4.081, 7.834, 10.343], [3.025, 10.423, 7.94]], "Si": [[3.325, 11.753, 3.029], [5.755, 9.772, 5.398], [12.085, 3.327, 1.822], [5.551, 7.589, 12.02], [11.333, 12.77, 5.19], [11.718, 13.147, 1.153], [12.932, 5.425, 1.042], [9.032, 10.671, 6.706], [11.56, 5.752, 12.842], [2.284, 8.454, 7.114], [4.763, 7.865, 2.24], [1.568, 5.296, 0.231], [1.259, 12.543, 3.741], [13.462, 0.807, 10.988], [1.928, 2.801, 3.646], [9.514, 8.02, 12.686], [9.368, 13.01, 6.446], [4.136, 9.644, 3.729], [5.616, 7.765, 6.575], [0.558, 4.219, 10.697], [13.602, 0.452, 8.628], [1.26, 0.94, 5.031], [1.591, 6.783, 3.603], [3.903, 3.781, 2.737], [12.315, 4.063, 7.71], [0.34, 13.38, 1.733], [7.266, 10.476, 8.17], [7.933, 3.785, 6.06], [11.404, 1.791, 11.764], [12.205, 4.771, 5.422], [4.911, 8.961, 0.173], [1.931, 2.969, 0.127], [1.591, 2.297, 11.558], [11.411, 3.026, 4.042], [11.937, 1.751, 7.558], [13.369, 11.745, 8.263], [7.757, 2.621, 8.021], [6.319, 11.494, 2.6], [10.962, 1.669, 0.495], [6.548, 6.24, 5.016]], "Te": [[6.789, 4.448, 9.521], [5.483, 5.261, 13.117], [10.558, 5.126, 9.136], [11.587, 7.133, 4.827], [9.169, 5.706, 0.004], [8.188, 9.544, 4.617], [10.981, 11.426, 9.072], [2.296, 9.087, 0.117], [11.921, 8.104, 11.954], [3.981, 13.057, 10.509], [2.264, 0.812, 7.403], [5.576, 3.873, 5.13], [1.211, 4.79, 5.152]]}}, "notes_on_the_results": {"why_null": "Values of youngs_modulus_gpa, bulk_modulus_gpa and shear_modulus_gpa that aren't known to be sound are left out."}, "run_times": ["melt and quench on a learned NEP in LAMMPS, and an anneal on PET-MAD-S 1.6, 6 runs (100 atoms): 1,422 to 1,486 s each on 4 vCPUs (AMD EPYC).", "r²SCAN+rVV10 relaxation in our DFT code, 6 runs (100 atoms): 55 to 181 s each on 8 vCPUs (AMD EPYC, Intel Xeon).", "r²SCAN optical spectrum and HSE06 levels in our DFT code, 6 runs (100 atoms): 79 to 277 s each on 16 vCPUs (AMD EPYC, Intel Xeon)."]}